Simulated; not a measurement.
{"material": "amorphous Al₆₈P₁₄Si₁₁B₇ oxide", "nominal_atomic_percent": {"Al": 25.23, "B": 2.6, "O": 62.89, "P": 5.19, "Si": 4.08}, "how_its_cells_were_made": "The learned potential PET-MAD-S 1.6 cooled 6 melts of about 101 atoms (starting temperature 3300 to 3800 K) at 92 to 110 K/ps, with its pressure corrected to DFT's, to 45% of their starting temperature, and then to 300 K in a few ps. VASP, in r²SCAN+rVV10 without spin, then relaxed each glass's atoms and volume at 0 K. Springs kept the hot anions from pairing. So fast a quench leaves more disorder than a real glass has, and the composition may really crystallise or unmix.", "cell": "Number 4 of 6. One cell's values scatter about the glass's.", "atoms_in_the_cell": {"Al": 26, "B": 3, "O": 64, "P": 5, "Si": 4}, "structure": {"method": "A learned potential's quench, last relaxed in r²SCAN+rVV10 by our DFT code.", "cubic_cell_side_angstrom": 10.735, "positions_angstrom": {"Al": [[9.19, 9.65, 0.85], [6.52, 8.17, 6.88], [3.12, 2.1, 3.24], [5.59, 6.66, 2.82], [6.68, 0.4, 10.2], [3.4, 0.2, 4.99], [9.96, 4.19, 1.03], [0.45, 4.65, 9.47], [9.08, 6.86, 2.14], [8.23, 5.57, 9.92], [7.9, 8.07, 4.5], [2.67, 6.62, 4.32], [2.33, 3.41, 8.19], [7.31, 3.02, 8.08], [0.28, 8.59, 3.33], [10.28, 2.06, 7.98], [8.92, 1.93, 10.57], [6.98, 5.11, 4.86], [4.61, 2.36, 6.31], [9.24, 3.86, 5.69], [1.23, 7.45, 6.28], [1.32, 1.98, 10.54], [3.65, 5.82, 9.61], [3.31, 8.85, 10.1], [8.18, 2.56, 3.04], [4.05, 5.19, 6.54]], "B": [[5.06, 4.6, 1.08], [4.72, 8.35, 4.72], [6.03, 5.54, 8.24]], "O": [[4.69, 5.18, 8.23], [10.46, 9.91, 4.78], [4.06, 1.91, 4.72], [4.09, 5.01, 0.31], [0.8, 3.67, 0.27], [7.86, 9.77, 4.16], [8.08, 3.81, 4.3], [6.53, 9.27, 10.35], [8.89, 2.92, 7.17], [3.14, 0.35, 3.13], [2.83, 6.44, 6.12], [0.14, 3.97, 5.04], [5.92, 3.51, 0.65], [5.39, 0.67, 9.01], [8.09, 8.23, 1.28], [10.6, 6.5, 6.7], [7.16, 6.53, 3.69], [5.33, 5.12, 5.36], [10.12, 8.78, 10.38], [3.9, 9.29, 5.09], [10.42, 1.59, 9.72], [8.8, 6.57, 8.58], [5.69, 7.89, 1.58], [6.31, 6.67, 7.6], [10.61, 4.62, 2.68], [1.57, 0.85, 1.09], [8.74, 5.55, 1.07], [5.35, 5.08, 2.31], [4.24, 0.65, 6.81], [0.11, 6.31, 10.12], [9.84, 9.95, 2.44], [0.56, 3.51, 8.0], [8.24, 7.94, 6.32], [1.04, 9.03, 6.89], [9.1, 1.39, 3.91], [4.13, 2.58, 1.93], [9.38, 4.15, 9.91], [2.5, 2.13, 9.29], [6.96, 4.67, 8.81], [1.28, 7.62, 4.49], [9.44, 7.59, 3.68], [0.01, 7.4, 1.58], [7.57, 1.91, 9.42], [4.13, 7.43, 9.66], [2.19, 5.05, 8.96], [6.14, 2.81, 6.86], [3.45, 9.83, 8.61], [8.33, 0.28, 0.3], [3.35, 3.56, 6.76], [4.26, 7.32, 3.83], [2.1, 5.08, 3.78], [1.75, 8.11, 10.52], [5.76, 0.99, 0.84], [6.47, 2.28, 2.8], [1.82, 0.5, 5.58], [3.55, 9.85, 0.74], [8.95, 2.75, 1.44], [10.42, 0.63, 7.04], [5.74, 9.52, 7.53], [6.87, 6.73, 10.43], [1.51, 2.78, 3.32], [1.63, 9.2, 2.44], [6.01, 8.2, 5.18], [8.34, 5.39, 6.11]], "P": [[0.89, 4.12, 3.7], [4.67, 10.51, 8.03], [5.58, 2.29, 1.56], [6.71, 8.03, 0.45], [0.36, 7.65, 0.05]], "Si": [[9.22, 10.55, 3.85], [2.45, 10.39, 1.78], [9.04, 6.63, 7.03], [0.61, 10.4, 6.17]]}}, "density": {"method": "The volume that VASP's r²SCAN+rVV10 gave after the learned potential's quench.", "known_error": "It was 4% from the measured density (root mean square) in 45 oxide glasses and dense films.", "g_per_cm3": 2.72}, "thermal_conductivity": {"method": "Calculated by the harmonic theory of Allen and Feldman, in r²SCAN+rVV10 without spin, by our plane-wave PAW DFT code. That relaxed the cell's atoms again at its volume, to 0.003 eV/Å, and found its force constants by perturbation theory, at 500 eV and Γ. They were interpolated to 4×4×4 wavevectors, with the long-ranged forces of the Born charges. A mode's diffusivity sums its couplings to the others by the heat flux, and we gave that sum's delta function a Gaussian's standard deviation of 1.5 meV, which is four spacings of the lower half of the modes. The modes have Bose–Einstein statistics, and the structure is frozen at every temperature. Anharmonicity, the long free paths of sound waves, any electrons' heat and a film's interfaces are left out.", "known_error": "It usually reads low, and it failed its check on films. For about 55 bulk oxide glasses at room temperature, it gave a median 0.8 of the measured value, and 0.65 to 1.1 for eight in ten. About a quarter of those were measured as diffusivities, which we multiplied by our own heat capacities. For 19 oxide and nitride films the median was 0.8 too, but that range was 0.5 to 1.6, and it predicted the changes between one laboratory's films no better than assuming none. In–Zn and In–Ga–Zn oxides read 0.45 to 0.75, and no oxide of Hf or Zr could be checked. Other temperatures are nearly unchecked, and the cold values can be much lower still, as Si₃N₄'s was at 100 K.", "at_300_k_w_per_m_k": 1.04, "along_x_y_and_z_at_300_k_w_per_m_k": [1.01, 1.1, 1.01], "by_temperature_w_per_m_k": {"100 K": 0.459, "150 K": 0.674, "200 K": 0.833, "250 K": 0.95, "300 K": 1.04, "400 K": 1.15, "500 K": 1.22, "600 K": 1.27}}, "dielectric_response": {"method": "Perturbation theory in r²SCAN+rVV10 by our DFT code, on a shifted 2×2×2 mesh, with the ions' part from the harmonic modes at Γ. One soft mode can dominate that part in a cell.", "known_error": "These weren't themselves checked against measurements. In 356 oxide cells both constants were a median 2% above those of a method in VASP, whose static constant erred by about 25% against measured oxides. That one was 1.6 to 1.8 times too high for five of nine films with much La or Zr, and only 0.4 to 0.6 of the four highest measured constants, those of Nb₂O₅, SrTa₂O₆, LaLuO₃ and a bismuth borate.", "electronic_dielectric_constant": 2.5, "static_dielectric_constant": 6.18, "mean_born_charges_e": {"Al": 2.75, "B": 2.21, "O": -1.7, "P": 3.57, "Si": 3.14}}, "run_times": ["r²SCAN+rVV10 relaxation, perturbation theory with a field and Allen–Feldman sums in our DFT code (102 atoms): 389 s on 16 vCPUs (AMD EPYC)."]}